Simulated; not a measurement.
{"material": "amorphous Al₀.₇Ga₀.₃O₁.₀₉N₀.₂₇ on InAs", "family": "amorphous insulators on silicon, germanium and other cubic channels", "design": {"channel": "InAs", "host": "Al", "guest": "Ga", "share": 0.3, "nitrogen": 0.2}, "what": "one cell of amorphous Al₀.₇Ga₀.₃O₁.₀₉N₀.₂₇", "formula": "Al37Ga16N15O57", "method": "Quenched from the melt with the learned potential PET-MAD, which also gave the vibrations, and relaxed with its cell in r²SCAN (our DFT code). The gap with vibrations is from one snapshot, so its difference from the gap at rest is noisy. A gap is at Γ. It passes over one filled level for every 20 anions, and up to as many empty ones that are spread over fewer than ten atoms. Our DFT code is version 0.2.0, and VASP is version 6.6.1, in our patched build r10. PET-MAD gives forces in two ways, as the gradient of its energy and by a quicker direct prediction, which needn't agree with it. This cell was quenched with the gradient, and the glasses in the method's own check against measurements with the direct forces. The optical permittivity is from r²SCAN in VASP.", "check_against_measurements": {"summary": "This method failed its check, against internal photoemission from one group on 12 channels and photoemission from seven groups on silicon. Between channels, a change in the insulator's conduction edge over the channel's valence edge was 0.68 eV off (root mean square), where 0.5 was allowed and predicting no change gives 0.70. A change of insulator was 0.69 eV off for electrons, against 0.64, and 0.87 for holes, against 0.92. Without silica, both were about twice as far off as predicting no change. Against internal photoemission, the conduction edges of insulators other than silica lay 0.5 eV too low on silicon, on average, and 0.5 eV too high on germanium. Barriers for holes were 0.7 eV too high on average, and Al₂O₃'s and HfO₂'s on silicon 0.9 to 2.3 eV too high. Nine of the alloy channels weren't compared, SiGe among them. The channel's gap, which the barrier for electrons subtracts, is unchecked, as are the density, the permittivity and the bonds.", "properties": {}}, "caveats": ["By our own rule, a cell is partly crystallised if its cations' strongest Bragg peak is over half a perfect crystal's. Glassy ones have 0.15 to 0.4 of it, and some lie between.", "The hybrid's gaps of these glasses can miss those of real films by about 2 eV either way. Silica's is 9.9 eV against a measured 8.9 (Afanas'ev and Stesmans, 2000)."], "quench_ps": 14.7, "partly_crystallised": false, "density_g_cm3": 3.672, "optical_permittivity_zz": 3.274, "gap_ev": {"r2scan": 3.038, "hse06": 3.984, "dielectric_dependent_pbe0": 5.204, "dielectric_dependent_pbe0_with_vibrations": 5.088}, "cations": {"Al": {"anions_around": 4.27, "median_bond_angstrom": 1.818}, "Ga": {"anions_around": 4.25, "median_bond_angstrom": 1.917}}, "largest_force_left_ev_angstrom": 0.024, "structure_from_learned_potential": {"lattice_angstrom": [[11.364, 0.0, 0.0], [0.0, 11.364, 0.0], [0.0, 0.0, 11.364]], "sites_fractional": [["Al", 0.3661, 0.8017, 0.313], ["O", 0.4454, 0.9995, 0.8366], ["O", 0.6579, 0.8634, 0.0374], ["O", 0.7347, 0.4304, 0.7839], ["Al", 0.4215, 0.5857, 0.1609], ["N", 0.0738, 0.0946, 0.2901], ["O", 0.6748, 0.8957, 0.4629], ["Al", 0.4013, 0.3156, 0.2921], ["Ga", 0.7184, 0.5482, 0.5283], ["Ga", 0.1656, 0.8013, 0.7557], ["Al", 0.8766, 0.8419, 0.7305], ["O", 0.119, 0.2543, 0.5909], ["O", 0.6284, 0.5754, 0.6682], ["Al", 0.4504, 0.1379, 0.7111], ["N", 0.9828, 0.2998, 0.3972], ["Ga", 0.9805, 0.0457, 0.1597], ["O", 0.6298, 0.0555, 0.2605], ["N", 0.8725, 0.9179, 0.8839], ["O", 0.9238, 0.3283, 0.6679], ["O", 0.5444, 0.8003, 0.6599], ["N", 0.0949, 0.3097, 0.1032], ["Al", 0.0974, 0.259, 0.2706], ["O", 0.1467, 0.6565, 0.4325], ["Ga", 0.0251, 0.9227, 0.9549], ["O", 0.7563, 0.9425, 0.6724], ["Al", 0.6962, 0.5894, 0.0587], ["O", 0.1068, 0.2253, 0.8098], ["O", 0.8316, 0.0737, 0.3382], ["Al", 0.6138, 0.7923, 0.1718], ["O", 0.4958, 0.8612, 0.2465], ["Al", 0.023, 0.4389, 0.025], ["Al", 0.8871, 0.7755, 0.175], ["O", 0.994, 0.8446, 0.4257], ["Al", 0.732, 0.5922, 0.7813], ["Al", 0.8059, 0.0883, 0.6413], ["O", 0.9051, 0.5172, 0.3604], ["Ga", 0.2755, 0.0216, 0.8743], ["Al", 0.2526, 0.5534, 0.3671], ["O", 0.8238, 0.0818, 0.102], ["O", 0.2634, 0.1283, 0.0003], ["Al", 0.7264, 0.9579, 0.3357], ["Al", 0.8116, 0.0743, 0.9362], ["Al", 0.6304, 0.2942, 0.509], ["O", 0.6901, 0.4427, 0.0554], ["O", 0.3974, 0.7979, 0.4674], ["Al", 0.2331, 0.2563, 0.6946], ["O", 0.9211, 0.3722, 0.9336], ["Al", 0.0001, 0.5423, 0.2461], ["O", 0.2843, 0.4027, 0.6875], ["Al", 0.3889, 0.404, 0.5613], ["O", 0.3459, 0.6312, 0.0263], ["O", 0.0171, 0.0861, 0.9995], ["N", 0.227, 0.8673, 0.2681], ["O", 0.5204, 0.2613, 0.4015], ["Ga", 0.4882, 0.6842, 0.5485], ["O", 0.6704, 0.6493, 0.9115], ["Al", 0.0454, 0.9294, 0.5462], ["O", 0.2472, 0.278, 0.2814], ["Al", 0.4746, 0.024, 0.2409], ["O", 0.7874, 0.2939, 0.2201], ["O", 0.9751, 0.8894, 0.1152], ["O", 0.0024, 0.6938, 0.2318], ["Al", 0.6146, 0.9264, 0.5986], ["O", 0.4358, 0.1807, 0.2092], ["Al", 0.2342, 0.5679, 0.9386], ["N", 0.4906, 0.49, 0.8705], ["Al", 0.8468, 0.3783, 0.346], ["Al", 0.5742, 0.4253, 0.7486], ["O", 0.2699, 0.4123, 0.9603], ["O", 0.0752, 0.5177, 0.5918], ["Ga", 0.7762, 0.788, 0.9406], ["O", 0.754, 0.2441, 0.9511], ["N", 0.7558, 0.8139, 0.2648], ["O", 0.0962, 0.5659, 0.9993], ["O", 0.3024, 0.136, 0.7609], ["N", 0.3701, 0.0268, 0.3747], ["O", 0.4799, 0.7995, 0.896], ["N", 0.4023, 0.4231, 0.1583], ["O", 0.4625, 0.0101, 0.0752], ["O", 0.3068, 0.8558, 0.6801], ["O", 0.9192, 0.464, 0.1372], ["Ga", 0.4384, 0.1355, 0.4727], ["Al", 0.5439, 0.9415, 0.9608], ["N", 0.9589, 0.0699, 0.5792], ["Ga", 0.2356, 0.3961, 0.1426], ["Al", 0.343, 0.9293, 0.5336], ["Ga", 0.7476, 0.7454, 0.4189], ["O", 0.5561, 0.2438, 0.7687], ["O", 0.6517, 0.0544, 0.9132], ["O", 0.3445, 0.4296, 0.4121], ["Ga", 0.9646, 0.1329, 0.4216], ["Ga", 0.122, 0.2099, 0.9731], ["O", 0.4832, 0.2515, 0.9851], ["O", 0.3689, 0.575, 0.5815], ["O", 0.8334, 0.7067, 0.7892], ["O", 0.7042, 0.1712, 0.5641], ["O", 0.5417, 0.3898, 0.5968], ["O", 0.216, 0.642, 0.7944], ["O", 0.7335, 0.3977, 0.4564], ["O", 0.3538, 0.6452, 0.288], ["Ga", 0.0014, 0.6756, 0.5338], ["Al", 0.0068, 0.1921, 0.6911], ["Al", 0.6089, 0.2046, 0.9083], ["O", 0.8226, 0.6874, 0.0654], ["N", 0.8345, 0.6693, 0.5359], ["Ga", 0.4972, 0.6425, 0.9417], ["N", 0.0279, 0.8095, 0.6583], ["Al", 0.4391, 0.8571, 0.7599], ["O", 0.6093, 0.6454, 0.4436], ["Al", 0.427, 0.4003, 0.9872], ["Al", 0.8421, 0.3203, 0.8104], ["Al", 0.0229, 0.3725, 0.5484], ["Al", 0.2108, 0.0075, 0.3425], ["N", 0.482, 0.0238, 0.5979], ["N", 0.1693, 0.9002, 0.8853], ["O", 0.1895, 0.9742, 0.5044], ["O", 0.3716, 0.2376, 0.5872], ["O", 0.8598, 0.1533, 0.7817], ["Al", 0.8109, 0.358, 0.0653], ["N", 0.5629, 0.6495, 0.1215], ["Ga", 0.2232, 0.5493, 0.6628], ["O", 0.1516, 0.4962, 0.257], ["Al", 0.7503, 0.1456, 0.221], ["Al", 0.4005, 0.1507, 0.0658], ["Ga", 0.1067, 0.7798, 0.3234]]}, "structure_after_r2scan": {"lattice_angstrom": [[11.202, 0.083, -0.073], [0.083, 11.461, -0.148], [-0.073, -0.148, 11.401]], "sites_fractional": [["Al", 0.3709, 0.7979, 0.3157], ["O", 0.4453, 0.9946, 0.8355], ["O", 0.6552, 0.858, 0.0347], ["O", 0.7297, 0.4351, 0.7744], ["Al", 0.4234, 0.5828, 0.1627], ["N", 0.0767, 0.0943, 0.2895], ["O", 0.6776, 0.8958, 0.4612], ["Al", 0.4014, 0.3164, 0.2931], ["Ga", 0.7275, 0.5533, 0.5145], ["Ga", 0.1678, 0.8041, 0.7537], ["Al", 0.8741, 0.8435, 0.7281], ["O", 0.1251, 0.256, 0.5915], ["O", 0.6283, 0.5893, 0.6458], ["Al", 0.4547, 0.1371, 0.712], ["N", 0.9874, 0.2994, 0.3965], ["Ga", 0.9832, 0.0361, 0.164], ["O", 0.6275, 0.0548, 0.2639], ["N", 0.8704, 0.9153, 0.885], ["O", 0.9315, 0.3412, 0.6596], ["O", 0.5514, 0.8058, 0.6627], ["N", 0.0882, 0.3113, 0.102], ["Al", 0.0963, 0.2565, 0.2671], ["O", 0.1474, 0.6616, 0.4347], ["Ga", 0.0257, 0.9225, 0.9527], ["O", 0.7597, 0.9497, 0.671], ["Al", 0.6991, 0.5848, 0.0507], ["O", 0.1059, 0.2284, 0.81], ["O", 0.8278, 0.08, 0.3479], ["Al", 0.6145, 0.7904, 0.1686], ["O", 0.4949, 0.8598, 0.2435], ["Al", 0.0146, 0.439, 0.0208], ["Al", 0.8892, 0.7759, 0.1682], ["O", 0.9912, 0.8637, 0.4168], ["Al", 0.7205, 0.5969, 0.7687], ["Al", 0.806, 0.0945, 0.6413], ["O", 0.9004, 0.5138, 0.3588], ["Ga", 0.277, 0.0265, 0.872], ["Al", 0.2532, 0.556, 0.3679], ["O", 0.8213, 0.0587, 0.1195], ["O", 0.2565, 0.1285, 0.0023], ["Al", 0.7292, 0.9594, 0.3369], ["Al", 0.8119, 0.0659, 0.9577], ["Al", 0.6308, 0.2985, 0.5115], ["O", 0.685, 0.439, 0.0475], ["O", 0.4079, 0.7969, 0.4688], ["Al", 0.2379, 0.2611, 0.6983], ["O", 0.91, 0.3699, 0.93], ["Al", 0.9945, 0.5424, 0.2464], ["O", 0.2869, 0.4069, 0.6902], ["Al", 0.3906, 0.4056, 0.5641], ["O", 0.3411, 0.6273, 0.0308], ["O", 0.0021, 0.0867, 0.0004], ["N", 0.2282, 0.862, 0.2732], ["O", 0.5171, 0.2647, 0.4054], ["Ga", 0.5024, 0.6805, 0.5507], ["O", 0.6668, 0.6446, 0.9058], ["Al", 0.0454, 0.9325, 0.5453], ["O", 0.2459, 0.2827, 0.2775], ["Al", 0.4723, 0.0221, 0.2406], ["O", 0.7875, 0.2911, 0.2218], ["O", 0.9863, 0.8821, 0.1114], ["O", 0.997, 0.6922, 0.2366], ["Al", 0.6171, 0.9276, 0.5971], ["O", 0.4348, 0.1795, 0.2117], ["Al", 0.2284, 0.5662, 0.9399], ["N", 0.4862, 0.4845, 0.874], ["Al", 0.8473, 0.3745, 0.3477], ["Al", 0.5696, 0.4033, 0.7623], ["O", 0.2657, 0.4121, 0.9639], ["O", 0.0833, 0.5198, 0.5886], ["Ga", 0.7744, 0.784, 0.935], ["O", 0.7535, 0.2231, 0.9843], ["N", 0.7582, 0.8165, 0.2598], ["O", 0.0851, 0.5637, 0.9898], ["O", 0.3089, 0.1443, 0.768], ["N", 0.3717, 0.0271, 0.3746], ["O", 0.4729, 0.7943, 0.8972], ["N", 0.4028, 0.4216, 0.1606], ["O", 0.4573, 0.0086, 0.0751], ["O", 0.3087, 0.8528, 0.6774], ["O", 0.9117, 0.4661, 0.1343], ["Ga", 0.4393, 0.1366, 0.4733], ["Al", 0.5406, 0.9383, 0.9617], ["N", 0.9614, 0.0752, 0.5798], ["Ga", 0.2323, 0.3965, 0.1428], ["Al", 0.3475, 0.9276, 0.5341], ["Ga", 0.7528, 0.7479, 0.4115], ["O", 0.5629, 0.2389, 0.7792], ["O", 0.6513, 0.0466, 0.9176], ["O", 0.3419, 0.431, 0.416], ["Ga", 0.9675, 0.1342, 0.423], ["Ga", 0.1111, 0.2079, 0.9725], ["O", 0.4797, 0.2468, 0.9881], ["O", 0.3749, 0.5776, 0.5846], ["O", 0.8246, 0.7101, 0.7806], ["O", 0.7018, 0.1755, 0.5644], ["O", 0.5429, 0.3876, 0.6079], ["O", 0.2158, 0.6455, 0.7983], ["O", 0.733, 0.3976, 0.4561], ["O", 0.3572, 0.6424, 0.291], ["Ga", 0.0074, 0.672, 0.5379], ["Al", 0.0085, 0.1983, 0.6872], ["Al", 0.6119, 0.1962, 0.9208], ["O", 0.8243, 0.686, 0.0582], ["N", 0.8411, 0.6745, 0.5293], ["Ga", 0.4923, 0.6392, 0.9445], ["N", 0.0281, 0.8117, 0.6546], ["Al", 0.4402, 0.8519, 0.7612], ["O", 0.6153, 0.6471, 0.4289], ["Al", 0.4252, 0.3972, 0.9907], ["Al", 0.8491, 0.3344, 0.7918], ["Al", 0.0325, 0.3747, 0.5441], ["Al", 0.2115, 0.0033, 0.3456], ["N", 0.4833, 0.0254, 0.5959], ["N", 0.1697, 0.9083, 0.88], ["O", 0.1926, 0.9745, 0.5072], ["O", 0.3748, 0.2387, 0.5915], ["O", 0.8572, 0.1736, 0.7726], ["Al", 0.8057, 0.3522, 0.0682], ["N", 0.5641, 0.6467, 0.1177], ["Ga", 0.2316, 0.5547, 0.6653], ["O", 0.1498, 0.5012, 0.2559], ["Al", 0.7479, 0.1443, 0.2262], ["Al", 0.3959, 0.1504, 0.069], ["Ga", 0.1035, 0.7817, 0.3258]]}, "run_times": ["r²SCAN and HSE06 on the channel's crystal in our DFT code (8 atoms): 52 s on 16 vCPUs (AMD EPYC).", "melt and quench of the insulator on the channel with PET-MAD, 10 runs (288 atoms): 669 to 1,565 s each on 16 vCPUs (AMD EPYC, Intel Xeon).", "r²SCAN relaxation of the stack in our DFT code, 10 runs (288 atoms): 308 to 745 s each on 16 vCPUs (AMD EPYC, Intel Xeon).", "melt, quench and vibrations of the glass with PET-MAD, on its energy's gradient, 6 runs (125 atoms): 3,191 to 5,780 s each on 4 vCPUs (AMD EPYC, Intel Xeon).", "r²SCAN relaxation of the glass in our DFT code, 6 runs (125 atoms): 97 to 884 s each on 16 vCPUs (AMD EPYC, Intel Xeon).", "levels of the glass in our DFT code, once with HSE06 and twice with dielectric-dependent PBE0, 6 runs (125 atoms): 226 to 333 s each on 16 vCPUs (AMD EPYC, Intel Xeon)."]}